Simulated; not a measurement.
{"fragment": "SiH2Br2", "formula": "SiH2Br2", "face": "W(110)", "about": "Part of a network of reactions for the thermal atomic layer deposition of W on itself. The slab was cut from the crystal at rev-vdW-DF2's lattice (a = 3.172 Å), and is 6.7 Å thick, with its lowest 50% of atoms held. In rev-vdW-DF2's tests of this slab with Cl, CO and an adatom, a finer k-mesh than the energies' moved an energy of adsorption by up to 0.04 eV (2.1%), a wider cell (where the site was the same) by 0.010 eV (0.5%), and more held layers by 0.02 eV (0.8%), where the percentages are of those energies' mean size.", "method": "Plane-wave PAW DFT. rev-vdW-DF2 made the structures and vibrations, from starts that learned potentials proposed, and r²SCAN+rVV10, optB88-vdW and RPBE are single points on those structures. optB88-vdW is close kin to rev-vdW-DF2, so their agreement shows little, and RPBE has no dispersion, so it binds large fragments too weakly. A star marks what is adsorbed. Each fragment is alone in its cell on a clean face, where a film that grows is crowded and rough. Energies are electronic, with no zero-point energy unless they say so. The slab is W64, with its lowest 32 atoms held, in a cell of 1.14 nm² by 25 Å, with a dipole correction. Its k-mesh is 3×3 for structures and 3×3 for energies, which are extrapolated from a Gaussian smearing of 0.2 eV. Each energy had a search for lower electronic states. rev-vdW-DF2's also tested for a magnet, and the other methods have spin only where it found one. Free molecules and solids were relaxed in rev-vdW-DF2 too, in cells and meshes of their own, and each method has one cutoff for them and the slab. Atoms count as bonded within 1.22 times the sum of their covalent radii plus 0.1 Å, and hollows of different stacking aren't told apart. Wavenumbers are with the slab held still, so by the reduced mass the stretch of a bond to one of its atoms is too low, by up to about half where that atom is much the lighter.", "search": "The learned potential PET-MAD relaxed 112 starts, which were made by bringing the free molecule down onto the face, and as that could put its centre on the slab, 48 more that were docked. It then tried 64 changes to the lowest. Another learned potential relaxed 144 more starts. DFT relaxed 5 of the proposed structures.", "known_errors": ["Against 9 binding energies of H, O and small molecules on Ru, Rh and Ir, derived from measurements, the mean absolute error was 0.33 eV (29% of the mean size) in rev-vdW-DF2, 0.49 (43%) in r²SCAN+rVV10, 0.33 (29%) in optB88-vdW and 0.29 (25%) in RPBE. In rev-vdW-DF2, all of them were too strong. RPBE's error is mostly that of NH₃ and two alkanes, which it binds too weakly or not at all. In rev-vdW-DF2, 7 differences between them of over 0.2 eV (0.61 on average) were 25% off, and 100% had the right sign. So rev-vdW-DF2 missed our pass mark (0.2 eV and 25%, with differences under 50% off and 85% right in sign). Trends between faces are barely tested. No measured case had a halogen, a precursor or a large ligand, or was on Mo or a compound.", "A random 75 early fragments were searched again, about three times as hard and from another seed. In rev-vdW-DF2 that found a state over 0.1 eV lower (3% of a mean formation energy) in 6 of them, by at most 0.8 eV. The larger ones among them had had about 50 to 65 starts on PET-MAD, where later ones have 112."], "first_starts_that_became_something_else_on_PET-MAD": {"SiHBr* + Br* + H*": 30, "SiH* + 2 Br* + H*": 30, "SiH2* + 2 Br*": 9, "SiHBr2* + H*": 5, "others": 6}, "adsorption_energy_eV": {"reaction": "SiH2Br2(g) → SiH2Br2*", "rev-vdW-DF2": -2.88, "r²SCAN+rVV10": -3.31, "optB88-vdW": -2.7, "RPBE": -1.83, "range": "1.48 eV, 55% of their mean size (0.61 eV without RPBE)", "signs": "agree"}, "formation_energy_eV": {"reaction": "2 HBr(g) + SiH4(g) → SiH2Br2* + 2 H2(g)", "rev-vdW-DF2": -4.4, "r²SCAN+rVV10": -4.91, "optB88-vdW": -4.26, "RPBE": -3.21, "range": "1.70 eV, 41% of their mean size (0.65 eV without RPBE)", "signs": "agree"}, "desorption": {"about": "Whole, by detailed balance with an ideal gas, assuming that every collision sticks with no barrier, on 15 sites a nm². It may react sooner. The adsorbate's atoms vibrate harmonically on a rigid slab, with imaginary modes and those under 50 cm⁻¹ raised to that, which understates the entropy of what is loosely bound.", "°C": [200, 300, 400], "rev-vdW-DF2_zero_point_change_on_adsorbing_eV": -0.04, "free_energy_of_adsorption_at_10_Pa_eV": {"rev-vdW-DF2": [-1.61, -1.35, -1.09], "r²SCAN+rVV10": [-2.04, -1.78, -1.52], "optB88-vdW": [-1.43, -1.16, -0.9], "RPBE": [-0.56, -0.3, -0.04]}, "log10_rate_constant_per_s": {"rev-vdW-DF2": [-13.4, -8.1, -4.5], "r²SCAN+rVV10": [-18.0, -11.9, -7.7], "optB88-vdW": [-11.4, -6.5, -3.1], "RPBE": [-2.2, 1.1, 3.4], "range": [15.8, 13.0, 11.1], "range_without_RPBE": [6.6, 5.4, 4.6]}}, "in_rev-vdW-DF2": {"bonded": "Br to 1 W (×2); Si to 4 W; H to 1 W (×2)", "bonds_to_the_slab_Å": {"Br1–W(s)": [3.02], "Si2–W(s)": [2.48, 2.48, 2.91, 2.91], "H3–W(s)": [1.84], "H4–W(s)": [1.84], "Br5–W(s)": [3.02]}, "own_bonds_Å": {"Br1–Si2": 2.34, "Si2–H3": 1.72, "Si2–H4": 1.72, "Si2–Br5": 2.34}, "bader_charge_e": -0.77, "bader_charges_e": {"Br1": -0.58, "Si2": 1.4, "H3": -0.5, "H4": -0.5, "Br5": -0.59}, "work_function_eV": {"clean": 5.02, "with_it": 4.9}, "d_band_centre_of_the_bonded_atoms_when_clean_eV": 0.0, "largest_move_of_a_slab_atom_Å": 0.09, "wavenumbers_cm-1": "13 48 61 62 90 155 262 340 386 519 532 994 1041 1543 1547", "structure_Å": "Br1 0.00 0.00 3.08; Si2 -1.63 1.16 1.87; H3 -0.64 2.56 1.84; H4 -2.63 -0.25 1.84; Br5 -3.27 2.31 3.08; W(s) 0.24 -0.17 0.07; W(s) -0.69 2.49 0.00; W(s) -3.51 2.48 0.07; W(s) -2.58 -0.18 0.00"}, "doubts": ["Some of these results are doubtful; see the notes after them."], "notes_on_the_results": {"doubts": ["In DFT 4 of its 5 starts didn't stay whole, and the lowest of those became 2 Br* + 2 H* + Si*, so this minimum may be a high and short-lived one, whose energy is no guide to how strongly the face binds it."]}, "run_times": ["a search for a fragment's poses with the learned potential PET-MAD (69 atoms): 643 s on 16 vCPUs (AMD EPYC).", "relaxations with a learned potential, and not DFT (69 atoms): 32 s on one shared H100.", "rev-vdW-DF2 relaxation of a slab, 6 runs (64 to 69 atoms): 78 to 469 s each on 16 vCPUs (AMD EPYC, Intel Xeon).", "rev-vdW-DF2 single point on a slab, with a search for lower electronic states, 3 runs (64 to 69 atoms): 122 to 372 s each on 16 vCPUs (AMD EPYC, Intel Xeon).", "r²SCAN+rVV10 single point on a slab, with a search for lower electronic states, 2 runs (64 to 69 atoms): 146 to 151 s each on 16 vCPUs (AMD EPYC).", "optB88-vdW single point on a slab, with a search for lower electronic states, 2 runs (64 to 69 atoms): 45 to 104 s each on 16 vCPUs (AMD EPYC).", "RPBE single point on a slab, with a search for lower electronic states, 2 runs (64 to 69 atoms): 29 to 39 s each on 16 vCPUs (AMD EPYC).", "rev-vdW-DF2 force constants of an adsorbate by finite differences in the DFT code (69 atoms): 804 s on 16 vCPUs (AMD EPYC)."]}